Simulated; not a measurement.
{"formula": "Sc13Mg3", "space_group": "Amm2", "property": "plasma frequency and Fermi velocity", "method": {"name": "r²SCAN", "program": "The DFT code and BoltzTraP2 26.3.1", "known_error": "In our tests on 28 metals, its plasma frequencies missed the measured ones by 13% in the median and were mostly too high, most of all in the magnets Fe and FeSn, at 1.7 and 2.6 times the measured."}, "notes": ["BoltzTraP2 interpolated the bands from 240 irreducible k-points. The sums over the Fermi surface are at 300 K, without spin–orbit coupling. The plasma frequency is Drude's, unscreened. All electrons are taken to have one mean free path λ, which isn't calculated. Correlations that make electrons heavier are left out.", "These are the figures of the magnetic order that is given, and can change much with that order.", "The remaining notes are on the crystal's structure and ground state.", "r²SCAN can give a metal moments that are too large, or that the real one lacks, and can choose the wrong order."], "values": {"plasma_frequency_eV": 1.56, "rms_fermi_velocity_1e5_m_per_s": 1.5, "resistivity_times_mean_free_path_1e-16_ohm_m2": 33.5, "lowest_plasma_frequency_eV": 1.2, "highest_plasma_frequency_eV": 2.02, "resistivity_times_mean_free_path_along_best_axis_1e-16_ohm_m2": 20.2, "resistivity_times_mean_free_path_along_worst_axis_1e-16_ohm_m2": 53.2, "spin_polarisation_of_current_percent": -23}, "structure": {"cell": {"a": 6.528, "b": 10.638, "c": 11.311}, "sites": [["Sc", "2a", 0, 0, 0], ["Sc", "2a", 0, 0, 0.5002], ["Sc", "2b", 0.5, 0, 0.4994], ["Sc", "4c", 0.2457, 0, 0.7523], ["Sc", "4d", 0, 0.2548, 0.8287], ["Sc", "4e", 0.5, 0.2476, 0.8379], ["Sc", "8f", 0.2502, 0.2468, 0.5828], ["Mg", "2b", 0.5, 0, 0.0039], ["Mg", "4c", 0.2544, 0, 0.2451]], "relaxed_in": "r²SCAN", "starting_structure": "a calculated one from the Alexandria database"}, "ground_state": {"method": "r²SCAN", "program": "dft", "energy_above_hull_meV_per_atom": 40, "magnetic_order": "ferromagnetic"}, "notes_on_the_results": {"notes": ["The plasma frequency is 2.02 eV along b, 1.33 along a and 1.20 along c, with a root mean square of 1.56.", "The resistivity times λ is 20.2 × 10⁻¹⁶ Ω m² along b, 46.9 along a and 53.2 along c, with a harmonic mean of 33.5.", "The mean plasma frequency is 0.96 eV for the majority spin and 1.22 eV for the minority spin, which add in squares. In these sums the two spins have 0.43 and 0.57 states per eV and atom, with root-mean-square velocities of 1.42 and 1.56 × 10⁵ m/s. With one relaxation time, the current's spin polarisation is 23%, in favour of the minority spin."]}, "run_times": {"this_property": ["r²SCAN single point with band energies, 5 runs (16 atoms, 250 k-points, spin-polarised): from 90 s (bands at 111 k-points) to 3.3 min (bands at 320 k-points) on 16 vCPUs (AMD EPYC), summing to 11 min.", "BoltzTraP2, band interpolation and Boltzmann transport, 3 runs (16 atoms): from 4 s (27 bands, 240 irreducible k-points) to 6 s (27 bands, 111 irreducible k-points) on 4 vCPUs (AMD EPYC), summing to 15 s.", "Together these used 3.0 vCPU-hours."]}}